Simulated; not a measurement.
{"formula": "MgHf2Pd3", "space_group": "P-3m1", "property": "Bader charges", "method": {"name": "r²SCAN, with Bader's analysis of the density", "program": "our DFT code", "known_error": "In our tests on over 100 crystals, our DFT code's and VASP's mean charges of an element differed by 0.01 e in the median, and by about 0.3 e at most, in perchlorates, where our DFT code's match a calculation with all the electrons."}, "notes": ["Sites are numbered by element in the order of the structure's list, and are given only where an element's atoms differ by 0.05 e or more.", "A Bader charge is not an oxidation state: in a salt it's usually smaller, and in an alloy it also counts how the atoms share the space.", "Our own script averages the atoms' charges, and gives any maximum of the density on a bond between two like atoms of a non-metal or metalloid to those atoms.", "Electrons between the atoms, as in an electride, count as an atom's unless the density has a maximum there.", "The values leave out spin–orbit coupling."], "structure": {"cell": {"a": 4.629, "c": 11.347}, "sites": [["Mg", "2d", "1/3", "2/3", 0.1659], ["Hf", "1a", 0, 0, 0], ["Hf", "1b", 0, 0, 0.5], ["Hf", "2d", "1/3", "2/3", 0.6787], ["Pd", "2c", 0, 0, 0.2511], ["Pd", "2d", "1/3", "2/3", 0.4329], ["Pd", "2d", "1/3", "2/3", 0.9223]], "relaxed_in": "r²SCAN", "starting_structure": "a calculated one from the Alexandria database"}, "values": {"mean_charges_e": {"Mg": 1.57, "Hf": 1.69, "Pd": -1.65}, "charges_of_unlike_sites_e": {"Hf1": 1.69, "Hf2": 1.72, "Hf3": 1.67, "Pd1": -1.79, "Pd2": -1.48, "Pd3": -1.68}, "mean_basin_volumes_Å3": {"Mg": 5.8, "Hf": 14.0, "Pd": 23.9}}, "ground_state": {"method": "r²SCAN", "program": "our DFT code", "energy_above_hull_meV_per_atom": 27, "magnetic_order": "none"}, "run_times": {"this_property": ["Our DFT code, r²SCAN single point with Bader charges (12 atoms, 540 k-points): 80 s on 4 vCPUs (Intel Xeon)."]}}